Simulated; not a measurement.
{"formula": "C5H13NO7", "space_group": "P2_1", "property": "spin–orbit splittings at the band edges", "method": {"name": "r²SCAN with spin–orbit coupling", "program": "dft", "known_error": "In our tests on 11 semiconductors with no atom heavier than tellurium, r²SCAN's split-off energies were typically 5% under the measured ones (in Carrier and Wei, arXiv:cond-mat/0403409), while its gaps are usually too narrow, and its spin splittings have had only one test against measurement (Sakano et al., arXiv:1205.3005)."}, "notes": ["The bands, and so the gap, were made self-consistent with spin–orbit coupling, with no atom moved.", "Coordinates of k are in the reciprocal axes of the conventional cell.", "The remaining notes are on the crystal's structure and ground state.", "In a crystal of molecules, the gap in r²SCAN+rVV10 was typically 35 to 45% narrower than by G₀W₀ in our tests."], "structure": {"cell": {"a": 5.113, "b": 10.991, "c": 7.443, "beta": 95.94}, "sites": [["C", "2a", -0.0055, 0, 0.1752], ["C", "2a", 0.0403, 0.6126, 0.3452], ["C", "2a", 0.076, 0.4988, 0.6312], ["C", "2a", 0.0733, 0.1012, 0.4742], ["C", "2a", 0.3837, 0.2463, 0.9809], ["H", "2a", 0.0151, 0.411, 0.5708], ["H", "2a", 0.0843, 0.5248, 0.1251], ["H", "2a", 0.2123, 0.2542, 0.3968], ["H", "2a", 0.2315, 0.7173, 0.9169], ["H", "2a", 0.2803, 0.075, 0.5016], ["H", "2a", 0.2294, 0.3097, 1.0076], ["H", "2a", 0.2939, 0.8622, 0.9811], ["H", "2a", 0.3378, 0.1551, 0.0245], ["H", "2a", 0.3534, 0.7823, 0.4793], ["H", "2a", 0.389, 0.8074, 0.7853], ["H", "2a", 0.4512, 0.5064, 0.737], ["H", "2a", 0.4088, 0.246, 0.8375], ["H", "2a", 0.4672, 0.3986, 0.5018], ["O", "2a", 0.006, 0.5136, 0.2476], ["O", "2a", 0.0454, 0.2093, 0.3734], ["O", "2a", 0.1521, 0.704, 0.2985], ["O", "2a", 0.1852, 0.5322, 0.9454], ["O", "2a", 0.2222, 0.969, 0.1477], ["O", "2a", 0.3486, 0.5179, 0.6198], ["O", "2a", 0.4901, 0.823, 0.56], ["N", "2a", 0.3656, 0.7867, 0.9185]], "relaxed_in": "r²SCAN+rVV10", "starting_structure": "a measured one from the Crystallography Open Database"}, "values": {"r²SCAN_gap_without_the_coupling_eV": 5.03, "r²SCAN_gap_with_the_coupling_eV": 5.03, "valence_top_at": "near k = (0.25, 0, −0.42)", "conduction_bottom_at": "Γ", "valence_spin_splitting_meV": 2, "conduction_spin_splitting_meV": 0, "conduction_spin_splitting_coefficient_α_eV_Å": "under 0.05"}, "ground_state": {"method": "r²SCAN+rVV10", "program": "dft", "energy_above_hull_meV_per_atom": 124, "magnetic_order": "none"}, "notes_on_the_results": {"notes": ["Without the coupling, neither edge is a threefold level that lies clear of the other bands, so no split-off energy is given.", "Spins at the valence edge: the band's two branches lie 2.3 meV apart. The edge is a valley away from the k-points at which time reversal makes them meet, so it has no linear coefficient.", "Spins at the conduction edge: the band's two branches lie within 1 meV of each other. Near Γ they have no splitting that is linear in k, or one with a coefficient under 0.05 eV Å."]}, "run_times": {"this_property": ["r²SCAN single point, 2 runs (52 atoms): 9 s (24 k-points) and 27 s (108 k-points) on 16 vCPUs (Intel Xeon).", "r²SCAN single point with band energies, 3 runs (52 atoms, 24 k-points): from 15 s (bands at 10 k-points) to 29 s (bands at 77 k-points) on 16 vCPUs (Intel Xeon), summing to 64 s.", "r²SCAN+SOC single point with band energies (52 atoms, 24 k-points, with a search for the band edges over many further k-points): 1.9 min on 16 vCPUs (Intel Xeon).", "Together these used 57 vCPU-minutes."]}}